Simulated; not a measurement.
{"formula": "Y2O3", "space_group": "Pnma", "property": "point defect", "of": {"defect": "interstitial Y"}, "method": {"name": "r²SCAN supercell at one k-point, searched from several starting structures in PBEsol, relaxed in VASP, given its energies by single points in our DFT code, corrected for its size, and set against HSE06's band edges", "program": "VASP 6.6.1 for the supercells' structures, with our DFT code for their energies, our DFT code for the band edges and the permittivity, and pydefect 0.10.1 for the correction", "known_error": "This sort of defect wasn't checked systematically, but donors' levels deeper than 0.1 eV were 0.4 eV from measured ones on average, and anion vacancies' 0.6 eV; formation energies were 0.5 eV off for Schottky and Frenkel pairs, nearly all in halides, and a like calculation of neutral oxygen vacancies was 0.8 eV off. All those tests but the oxygen vacancies' had VASP's energies for the supercells, and not our DFT code's. The cells weren't relaxed again in our DFT code, which would usually change the energies only slightly."}, "notes": ["Charges from +3 to +1 were calculated, in a supercell of 120 atoms whose images lie 11.6 Å apart. There, at one mean-value k-point, away from Γ, VASP relaxed eight defect structures with PBEsol, and then, with r²SCAN, the best at each charge that the defect held. A relaxation stops, often at its first step in the second functional, once it is predicted to gain under 4 meV more in the first or 8 meV in the second, and that gain is counted. One that runs out of steps may have up to 50 meV left. The size correction (after Kumagai and Oba) uses a static permittivity of 20 to 31 by axis.", "The remaining notes are on the crystal's structure and ground state.", "The gap in r²SCAN is typically 20 to 30% too narrow, by our tests."], "caution": "Some of these results are doubtful; see the notes after them.", "structure": {"cell": {"a": 5.975, "b": 3.315, "c": 12.926}, "sites": [["Y", "4c", 0.1822, 0.25, 0.198], ["Y", "4c", 0.2594, 0.25, 0.9492], ["O", "4c", 0.0255, 0.25, 0.3916], ["O", "4c", 0.1287, 0.25, 0.7806], ["O", "4c", 0.3614, 0.25, 0.5631]], "relaxed_in": "r²SCAN", "starting_structure": "a calculated one from the Materials Cloud three-dimensional crystals database, as copied in the data set Massive Atomic Diversity"}, "values": {"host_band_gap_eV": 4.28, "stable_charges": [3, 2], "further_charges_may_be_stable": true, "transition_levels": [{"charges": "+3/+2", "above_valence_band_eV": null, "below_conduction_band_eV": null}], "formation_energy_with_fermi_level_at_valence_band_top_eV": {"+3": -5.19, "+2": null}, "formation_energy_with_fermi_level_in_mid_gap_eV": 1.22, "growth_for_these_energies": {"favours_the_defect": "most", "chemical_potentials_from_elements_at_0_K_eV": {"Y": 0.0}, "in_equilibrium_with": ["elemental Y"]}, "opposite_growth": {"chemical_potentials_from_elements_at_0_K_eV": {"Y": -7.78}, "in_equilibrium_with": ["O₂ gas at 1000 K and 1 bar"], "adds_to_formation_energy_eV": 7.78}, "unpaired_electrons": {"+3": 0, "+2": 1}}, "ground_state": {"method": "r²SCAN", "program": "our DFT code", "energy_above_hull_meV_per_atom": 101, "magnetic_order": "none"}, "notes_on_the_results": {"notes": ["Aligned by the mean electrostatic potential, HSE06's valence-band top lies 0.76 eV below r²SCAN's, and its conduction-band bottom 0.21 eV above r²SCAN's, whose gap is 3.30 eV with the supercell's settings. Unless it is said below, a deep level stays put while those edges move, so its depth changes by that edge's shift.", "The formation energies and levels are from single points in our DFT code with r²SCAN, at the same k-point, on the structures that VASP relaxed: the perfect cell's and the defect's at a charge of +3, and also as the trapped electron distorts it. The elements' energies are our DFT code's too, as the chemical potentials are. The structures, the spins, the orbitals that decide which states count, the band masses and the relaxation that follows a capture are VASP's. So are r²SCAN's own gap and band edges above.", "It isn't known whether the defect can turn negative.", "At a charge of +3, it has 5 O at 2.02 to 2.28 Å. At a charge of +2 the defect has the localised electron. 29% of its orbital is on one Y, with 42% in all on four more Y nearby. The first Y's 7 bonds to O, of 2.13 to 2.60 Å, change by between −0.02 and +0.11 Å.", "The following capture's numbers are only for information, and aren't settled, since the energy of one of its two charges isn't. At a charge of +2 the defect can capture a hole from the valence-band top, which frees 3.74 eV. The atoms then move, by 2.0 amu^½ Å in mass-weighted distance, and give 0.84 eV to phonons, so the emission peaks at 2.91 eV. Of that relaxation, 0.25 eV is the correction for the cell's size, mostly for the ions' polarisation beyond it. The motion and its forces are only those within the cell. By the forces that set off that motion, the phonons' mean energy is 59 meV, and so the Huang–Rhys factor is 14. That makes the band 0.52 eV wide at half its height in the cold, and 0.58 eV at 300 K. The two states' parabolas cross 2.5 eV up, which is the classical barrier to capture without light. Any error in HSE06's gap passes into these energies.", "At a charge of +2 the electron is loosely trapped. In our tests such ones came out up to 1.1 eV deeper than in HSE06, so that charge's energy and levels aren't settled. Whether a charge more negative than +2 is stable isn't known, since that turns on an energy that this method can't give.", "These numbers aren't settled, and are only for information. With the Fermi level at the valence-band top, the formation energy came out at −1.45 eV at a charge of +2, 2.77 eV or less at +1 and 7.03 eV or less at 0. A bound isn't a run's energy, but that of the next charge with a weakly bound carrier added. A localised carrier's energy is from an orbital of the distorted cell without it, and moves with its band edge from r²SCAN to HSE06. Counted from the valence-band top, the runs put the level (+3/+2) at 3.74 eV.", "O₂ is taken as no richer than at 1000 K and 1 bar, and all else is at 0 K. With the Fermi level less than 1.73 eV above the valence-band top its energy is below zero, so it would form until it had pushed the Fermi level back.", "Only its likeliest places were calculated, so a lower one may have been missed. Only the nearest neighbours are listed, so longer bonds may be left out. Where Y has a partly filled d shell, its levels are less sure, since r²SCAN misplaces such a shell. HSE06 often makes so wide a gap too narrow, by a few tenths of an eV or, in the widest, by over 2 eV, so levels may lie further from one edge or both than is given, and one just inside the true gap may be missed. The edges' error also passes into the formation energies of charged states, and of those with a shallow or localised carrier.", "The remaining notes are on the crystal's structure and ground state.", "The crystal lies 101 meV per atom above another structure of this formula, a measured one (COD 1513300) in space group Ia-3."]}, "run_times": {"this_property": ["Our DFT code, r²SCAN single point, 4 runs: from 11 s (20 atoms, 36 k-points) to 89 s (121 atoms, 1 k-point, charged cell) on 4 vCPUs, summing to 3.3 min.", "Our DFT code, HSE06 single point with band energies (20 atoms, 24 k-points, bands at 2 k-points): 54 s on 16 vCPUs (AMD EPYC).", "Our DFT code, r²SCAN single point with band energies, 2 runs (20 atoms, 135 k-points): 18 s (bands at 4 k-points) and 52 s (bands at 16 k-points) on 4 vCPUs.", "Our DFT code, r²SCAN DFPT Γ-point phonons, permittivity and Born charges with their ground state (20 atoms, 36 k-points, further k-points of its own for the field's response): 48 s on 16 vCPUs (AMD EPYC).", "pydefect, finite-size charge corrections, 15 runs: 2 to 5 s each on 4 vCPUs (AMD EPYC), summing to 40 s.", "Its runs, timed or not, include those on the perfect crystal, and any on an element, but not those behind its hull of competing phases."]}}